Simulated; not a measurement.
{"formula": "Tl3UF8", "space_group": "I4/mmm", "property": "relaxed structure and formation energy", "method": {"name": "r²SCAN+U (U = 1 eV on uranium)", "program": "dft", "known_error": "On oxides and halides of Ce and uranium in our tests, it missed measured formation enthalpies by 0.04 eV per atom on average."}, "notes": ["A learned potential took the relaxation's first steps, and DFT finished it. No distortion of lower symmetry was looked for, except any that an order of spins or orbitals brings, so the crystal may be unstable against one.", "The values with spin–orbit coupling rest on a further run, with no atom moved and the spins started along c. All the others leave it out.", "The hull is built from a list of measured and predicted phases of these elements, in the same method. Most of those were relaxed by a learned potential and then loosely by DFT, which in a few left the potential's cell as it was.", "The energies of the metals with a U, and of O₂, F₂ and Cl₂, each have a shift that is fitted to measured formation enthalpies.", "In our tests on fluorides of Cr and Co, the method favoured the metal's higher valence by about 0.2 eV per metal atom, which bears on the energy above the hull.", "A label such as Tl1 counts that element's sites, in the structure's order.", "The formation energy is relative to hcp Tl, uranium's fitted energy and F₂'s fitted energy.", "Our list of phases has no other structure of this formula, so none was compared.", "The moments on uranium are the spins alone, without the orbital moment, which opposes the spin and is usually as large or larger. The real moments on uranium, and their order, may be quite different, or they may vanish.", "Uranium has no stable isotope, so this crystal is radioactive.", "The formation energy isn't corrected for spin–orbit coupling.", "In our tests on UO₂, CeO₂ and CeF₃, the gap in r²SCAN+U was about 1 to 3 eV too narrow (against the measured gaps in Chen and Kaltsoyannis, J. Phys. Chem. C 126, 11426, 2022; Lukens et al., Chemical Science, 2023; and Itoh et al., Journal of Luminescence, 2009).", "With spin–orbit coupling a gap in r²SCAN+U is usually too narrow, so it needn't be nearer the real one than the gap without.", "r²SCAN+U can choose the wrong magnetic order, or give one to a crystal that really has none."], "caution": "Some of these results are doubtful; see the notes after them.", "values": {"formation_energy_eV_per_atom": -2.869, "energy_above_hull_meV_per_atom": 4, "band_gap_eV": 1.48, "gap_is_direct": false, "least_direct_gap_eV": 1.52, "density_g_per_cm3": 7.24, "volume_Å3_per_atom": 19.18, "magnetic_order": "ferromagnetic", "kind_of_order_is_decided_in_this_method": false, "net_moment_μB_per_formula_unit": 1.0, "band_gap_with_spin_orbit_eV": 1.21, "dimensions_of_bonding": 3, "is_polar": false, "nearest_neighbours_Å": {"U–F": 2.21, "Tl–F": 2.83}, "neighbours": {"Tl1": "8 F at 2.85 Å [distorted TlF₈ cube]", "Tl2": "8 F at 2.83 Å [distorted TlF₈ cube]", "U": "8 F at 2.21 Å [UF₈ cube]", "F": "1 U at 2.21 Å and 3 Tl (2 at 2.83 and 1 at 2.85 Å)"}, "lowest_mixture_of_other_formulas": [{"formula": "Tl2UF7", "space_group": "C2/c", "share_of_atoms": 0.833, "formation_energy_eV_per_atom": -3.069, "structure_is_from": "Alexandria"}, {"formula": "TlF", "space_group": "Pbcm", "share_of_atoms": 0.167, "formation_energy_eV_per_atom": -1.893, "structure_is_from": "the Materials Project"}], "energy_above_that_mixture_meV_per_atom": 4}, "structure": {"cell": {"a": 6.148, "c": 12.18}, "sites": [["Tl", "2a", 0, 0, 0], ["Tl", "4d", 0, 0.5, 0.25], ["U", "2b", 0, 0, 0.5], ["F", "16m", 0.2069, 0.2069, 0.3953]], "relaxed_in": "r²SCAN+U (U = 1 eV on uranium)", "before_relaxation": {"source": "a calculated one, made by putting other elements into a structure from the Materials Project or the Crystallography Open Database and relaxing it with the learned potential PET-OMat", "space_group": "I4/mmm", "cell": {"a": 6.239, "c": 12.428}, "sites": [["Tl", "2a", 0, 0, 0], ["Tl", "4d", 0, 0.5, 0.25], ["U", "2b", 0, 0, 0.5], ["F", "16m", 0.2055, 0.2055, 0.3965]]}}, "notes_on_the_results": {"notes": ["Another state ties with parallel spins, which are shown by convention.", "The lowest orders that were compared lie within 1 meV per magnetic atom of each other, so in this method the crystal would order only below about 10 K, if at all, unless other pairs of spins couple more strongly.", "Through its 8 F, each Tl shares edges with 8 Tl and 4 U. Through its 8 F, U shares edges with 12 Tl.", "The relaxed crystal is itself among the listed phases, one built by analogy with a form of Na₃UF₈.", "The magnetic order is undecided, since the lowest states are too close to rank with confidence.", "The gap depends on the order: in r²SCAN+U and on the same k-points, another state, with opposed spins and no net moment, has a gap that is 0.12 eV wider.", "Occupations of the f shells' natural orbitals, out of 1 for each spin, with U = 1 eV on uranium: U, majority 0.99, 0.17, 0.13, 0.11 × 2, 0.09, 0.08 and minority 0.17, 0.11, 0.10 × 2, 0.07 × 2, 0.06. These 5f orbitals are found without spin–orbit coupling, which would mix them, so the real states are combinations of them.", "The electrons with a U may settle in several states, and this is the lowest that a search found in this cell. The orbitals with a U have less symmetry than the starting structure, and the atoms were free to follow.", "The band gap is indirect, from the zone-boundary point k = (0.5, 0, 0.5) to the zone-boundary point k = (0, 0, 1). Both edges of the gap belong to the majority spin. The least direct gap within one spin lies at the zone-boundary point k = (0.5, 0, 0.5). Here k is in the reciprocal axes of the conventional cell."]}, "run_times": {"relaxation_and_ground_state": ["The learned potential PET-OMat, first guess at the structure, which DFT may not use (12 atoms): 8 s on 4 vCPUs (AMD EPYC).", "r²SCAN+U single point, 13 runs: from 13 s (12 atoms, 3×3×3 k-mesh, spin-polarised, light settings) to 82 s (24 atoms, 16 k-points, spin-polarised, light settings) on 4 vCPUs (Intel Xeon), summing to 5.8 min.", "r²SCAN+U single point (24 atoms, 24 k-points, spin-polarised, light settings): 19 s on 16 vCPUs (Intel Xeon).", "r²SCAN+U search for the lowest filling of the orbitals, 2 runs (12 atoms, 16 k-points, spin-polarised, light settings): 18 s to 2.4 min each on 4 vCPUs (Intel Xeon).", "r²SCAN+U relaxation, 2 runs (12 atoms, 36 k-points, spin-polarised): 49 s (2 steps) and 4.6 min (11 steps) on 4 vCPUs (Intel Xeon).", "r²SCAN+U relaxation, 3 runs (spin-polarised, 2 steps): from 42 s (12 atoms, 6×6×6 k-mesh) to 51 s (12 atoms, 200 k-points) on 16 vCPUs, summing to 2.2 min.", "r²SCAN+U single point with band energies, 3 runs (12 atoms, 6×6×6 k-mesh, spin-polarised): from 17 s (bands at 42 k-points) to 22 s (bands at 76 k-points) on 16 vCPUs, summing to 58 s.", "r²SCAN+U single point with band energies (12 atoms, 32 k-points, bands at 14 k-points, spin-polarised): 33 s on 4 vCPUs (Intel Xeon).", "r²SCAN+U+SOC single point with band energies, 2 runs (12 atoms, 32 k-points): 65 s (bands at 14 k-points) and 3.4 min (with a search for the band edges over many further k-points) on 16 vCPUs (Intel Xeon).", "Together these used 3.1 vCPU-hours."]}}